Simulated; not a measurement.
{"formula": "Cu2CdI4", "space_group": "P-42m", "property": "effective masses", "method": {"name": "r²SCAN+rVV10 without spin–orbit coupling or phonons, as the bare bands' conductivity masses, averaged over each edge's carriers at 300 K", "program": "The DFT code and BoltzTraP2 26.3.1", "known_error": "In our tests against HSE06 with spin–orbit coupling, r²SCAN's mean masses were 8% off for the electrons of 12 semiconductors and 13% off for the holes of nine, which were mostly too light."}, "notes": ["A carrier's mass is the harmonic mean over directions.", "The distance to the next band is the least at one k-point, among the states within 0.1 eV of the edge.", "Spin–orbit coupling on its heavy atoms can change the masses markedly.", "The remaining notes are on the crystal's structure and ground state.", "r²SCAN binds monovalent Cu in halides too weakly against divalent Cu and the metal, by 0.3 to 0.5 eV for each Cu atom in our tests against measurement. So it makes the real CuCl, CuBr and CuI unstable, and halides with less Cu too stable.", "r²SCAN+rVV10 puts Cu's and Ag's filled d levels too high, so such a compound's gap is typically 1 to 2 eV too narrow, and can close.", "With spin–orbit coupling a gap in r²SCAN+rVV10 is usually too narrow, so it needn't be nearer the real one than the gap without."], "structure": {"cell": {"a": 6.065, "c": 6.145}, "sites": [["Cu", "2e", 0.5, 0, 0], ["Cd", "1b", 0.5, 0.5, 0.5], ["I", "4n", 0.2325, 0.2325, 0.24]], "relaxed_in": "r²SCAN+rVV10", "starting_structure": "a calculated one from the Open Quantum Materials Database"}, "values": {"electron_mass_mₑ": 0.26, "electron_masses_by_direction_mₑ": {"in the ab plane": 0.25, "along c": 0.26}, "electron_density_of_states_mass_mₑ": 0.24, "effective_density_of_conduction_states_at_300_K_per_cm3": 3e+18, "conduction_bottom_at": "Γ", "distance_to_the_next_conduction_band_eV": 1.35, "hole_mass_mₑ": 1.3, "hole_masses_by_direction_mₑ": {"in the ab plane": 1.1, "along c": 1.6}, "hole_density_of_states_mass_mₑ": 3.2, "effective_density_of_valence_states_at_300_K_per_cm3": 1.5e+20, "valence_top_at": "Γ", "distance_to_the_next_valence_band_eV": 0.0}, "ground_state": {"method": "r²SCAN+rVV10", "program": "dft", "energy_above_hull_meV_per_atom": 32, "magnetic_order": "none"}, "run_times": {"this_property": ["r²SCAN+rVV10 single point with band energies (7 atoms, 48 k-points, bands at 36 k-points): 32 s on 4 vCPUs (Intel Xeon).", "r²SCAN+rVV10 single point with band energies, 5 runs (7 atoms, 48 k-points): from 18 s (bands at 320 k-points) to 31 s (bands at 248 k-points) on 16 vCPUs, summing to 2.0 min.", "BoltzTraP2, band interpolation and Boltzmann transport (7 atoms, 5 bands, 614 irreducible k-points): 14 s on 4 vCPUs (Intel Xeon).", "Together these used 35 vCPU-minutes."]}}